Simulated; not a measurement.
{"formula": "Cr3(P2O7)2", "space_group": "P-1", "property": "relaxed structure and formation energy", "method": {"name": "r²SCAN+U (U = 1 eV on Cr)", "program": "dft", "known_error": "On oxides and halides with a U in our tests, it missed measured formation enthalpies by 0.03 eV per atom and volumes by 1% on average. Its competing phases and elements may have used any of our builds. Put on one zero, their energies agreed within 0.13 meV per atom in nine of ten, but about one magnetic run in fifty ended in another state."}, "notes": ["A learned potential took the relaxation's first steps, and DFT finished it. No distortion of lower symmetry was looked for, except any that an order of spins or orbitals brings, so the crystal may be unstable against one.", "The hull is built from a list of measured and predicted phases of these elements, in the same method. Most of those were relaxed by a learned potential and then loosely by DFT, which in a few left the potential's cell as it was.", "The energies of the metals with a U, and of O₂, F₂ and Cl₂, each have a shift that is fitted to measured formation enthalpies.", "A label such as Cr1 counts that element's sites, in the structure's order.", "A crystal with this formula and space group has been made, but this one began from another, predicted structure, and needn't have the same arrangement of atoms.", "The formation energy is relative to Cr's fitted energy, black P (measured enthalpies usually start from red P or else from white P, which lies higher) and O₂'s fitted energy.", "Its gap is called direct or indirect in the zone of the magnetic cell, which is twice as large as the crystal's primitive cell and folds its bands.", "In our tests on oxides, the gap in r²SCAN with a U missed measured ones by 0.5 eV on average, and was about as often too wide as too narrow.", "r²SCAN+U can choose the wrong magnetic order, or give one to a crystal that really has none."], "caution": "Some of these results are doubtful; see the notes after them.", "values": {"formation_energy_eV_per_atom": -2.343, "energy_above_hull_meV_per_atom": 95, "band_gap_eV": 1.56, "gap_is_direct": false, "least_direct_gap_eV": 1.58, "density_g_per_cm3": 3.42, "volume_Å3_per_atom": 11.64, "magnetic_order": "antiferromagnetic", "kind_of_order_is_decided_in_this_method": true, "net_moment_μB_per_formula_unit": 0.0, "dimensions_of_bonding": 3, "is_polar": false, "nearest_neighbours_Å": {"P–O": 1.49, "Cr–O": 1.96}, "neighbours": {"Cr1": "6 O (2 at 2.08, 2 at 2.21 and 2 at 2.66 Å) [2 more O at 3.01 Å]", "Cr2": "6 O at 1.96 to 2.18 Å [CrO₆ octahedron, uneven bonds, angles 79 to 100°]", "P1 and P2": "4 O at 1.49 to 1.60 Å", "O1, O5 and O7": "1 P at 1.49 to 1.52 Å and 1 Cr at 1.96 to 2.08 Å (P–O–Cr 123 to 131°)", "O2 and O4": "1 P at 1.54 to 1.57 Å and 2 Cr at 2.02 to 2.21 Å", "O3": "2 P at 1.57 and 1.60 Å (131° apart)", "O6": "1 P at 1.53 Å and 2 Cr at 2.01 and 2.66 Å"}, "shortest_distances_of_other_pairs_Å": {"Cr–Cr": 3.12}, "lowest_mixture_of_other_formulas": [{"formula": "CrPO4", "space_group": "Imma", "share_of_atoms": 0.629, "formation_energy_eV_per_atom": -2.47, "structure_is_from": "the Materials Project"}, {"formula": "Cr2P4O13", "space_group": "P2_1/c", "share_of_atoms": 0.362, "formation_energy_eV_per_atom": -2.445, "structure_is_from": "the Materials Project"}, {"formula": "P", "share_of_atoms": 0.009}], "energy_above_that_mixture_meV_per_atom": 95}, "structure": {"cell": {"a": 5.317, "b": 6.916, "c": 7.201, "alpha": 79.07, "beta": 79.9, "gamma": 71.39}, "sites": [["Cr", "1a", 0, 0, 0], ["Cr", "2i", 0.1901, 0.5138, 0.31], ["P", "2i", 0.2243, 0.7318, 0.6595], ["P", "2i", 0.3283, 0.3459, 0.9131], ["O", "2i", 0.0848, 0.9381, 0.7198], ["O", "2i", 0.0594, 0.6506, 0.5469], ["O", "2i", 0.2269, 0.5871, 0.8606], ["O", "2i", 0.1284, 0.2657, 0.8424], ["O", "2i", 0.3079, 0.3138, 0.1276], ["O", "2i", 0.3827, 0.7191, 0.1807], ["O", "2i", 0.5106, 0.681, 0.564]], "relaxed_in": "r²SCAN+U (U = 1 eV on Cr)", "before_relaxation": {"source": "a calculated one from the Materials Project", "space_group": "P-1", "cell": {"a": 5.915, "b": 7.044, "c": 7.639, "alpha": 80.88, "beta": 73.58, "gamma": 75.28}, "sites": [["Cr", "1a", 0, 0, 0], ["Cr", "2i", 0.242, 0.4718, 0.3322], ["P", "2i", 0.2155, 0.6976, 0.6858], ["P", "2i", 0.3516, 0.3252, 0.9196], ["O", "2i", 0.0788, 0.8956, 0.7463], ["O", "2i", 0.0851, 0.6159, 0.5667], ["O", "2i", 0.2029, 0.5466, 0.868], ["O", "2i", 0.2348, 0.1779, 0.8766], ["O", "2i", 0.3335, 0.3194, 0.1239], ["O", "2i", 0.3853, 0.6875, 0.1981], ["O", "2i", 0.4824, 0.6785, 0.5812]]}}, "notes_on_the_results": {"notes": ["The crystal's relaxation moved far from the starting structure.", "Through its 6 O, each Cr shares edges with 2 Cr, and corners with 6 P. Through its 4 O, P1 shares corners with 4 Cr and 1 P (P–O–P 131°). Through its 4 O, P2 shares corners with 5 Cr and 1 P (P–O–P 131°).", "Another structure of this formula, one from the Materials Project in space group P-1 too but with its atoms arranged differently, lies 89 meV per atom below the crystal. That structure has a formation energy of −2.431 eV per atom and 11.3 Å³ per atom, and is listed with 42 atoms in its primitive cell. On its own mesh of k-points, that structure's gap is 1.2 eV in r²SCAN+U (a full calculation may find another magnetic order, and a gap that differs by about 1 eV).", "Occupations of the d shells' natural orbitals, out of 1 for each spin, with U = 1 eV on Cr: Cr1, majority 0.99 × 2, 0.98, 0.96, 0.20 and minority 0.13, 0.05, 0.04, 0.03, 0.02; Cr2, majority 0.98 × 3, 0.28 × 2 and minority 0.22, 0.21, 0.08 × 2, 0.07.", "The electrons with a U may settle in several states, and this is the lowest that a search found in this cell."]}, "run_times": {"relaxation_and_ground_state": ["The learned potential PET-OMat, first guess at the structure, which DFT may not use (21 atoms): 14 s on 4 vCPUs (AMD EPYC).", "r²SCAN+U single point, 32 runs (spin-polarised): from 10 s (21 atoms, 36 k-points) to 67 s (42 atoms, 96 k-points) on 16 vCPUs (Intel Xeon), summing to 12 min.", "r²SCAN+U search for the lowest filling of the orbitals (21 atoms, 12 k-points, spin-polarised, light settings): 2.4 min on 4 vCPUs (Intel Xeon).", "r²SCAN+U search for the lowest filling of the orbitals (42 atoms, 8 k-points, spin-polarised, light settings): 15 s on 16 vCPUs (Intel Xeon).", "r²SCAN+U relaxation, 2 runs (21 atoms, spin-polarised): 31 s (90 k-points, 2 steps) and 2.3 min (75 k-points, 17 steps) on 16 vCPUs (Intel Xeon).", "r²SCAN+U single point with band energies, 3 runs (42 atoms, 96 k-points, spin-polarised): from 75 s (bands at 30 k-points) to 1.8 min (bands at 91 k-points) on 16 vCPUs (Intel Xeon), summing to 4.5 min.", "Together these used 5.5 vCPU-hours."]}}